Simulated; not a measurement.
{"formula": "Zn2SnSiAs4", "space_group": "I-42m", "property": "elastic stiffness", "method": {"name": "r²SCAN, from the stresses under strains of about 1% with the atoms relaxed, at 0 K", "program": "dft", "known_error": "In our tests of r²SCAN on semiconductors and insulators without moments, the bulk modulus was typically 6% from the measured one (167 crystals), and the shear modulus 4%, mostly too high (57)."}, "notes": ["The constants are the independent ones, in Voigt's notation, with x along a and y in the plane of a and b.", "The first three moduli are a polycrystal's, as Hill's means of Reuss's and Voigt's bounds, and they give the sound speeds and the Debye temperature. The hydrostatic bulk modulus is a single crystal's, in the limit of zero pressure. The minimum conductivity is Cahill's estimate of what vibrations alone would carry in the same solid fully disordered, at high temperature, and isn't the crystal's.", "An elastically stable crystal can still have unstable vibrations.", "The values leave out spin–orbit coupling."], "caution": "The crystal's structure or ground state is in some doubt; see the notes after the results.", "structure": {"cell": {"a": 5.702, "c": 11.432}, "sites": [["Zn", "4d", 0, 0.5, 0.25], ["Sn", "2a", 0, 0, 0], ["Si", "2b", 0, 0, 0.5], ["As", "8i", 0.2297, 0.2297, 0.3697]], "relaxed_in": "r²SCAN", "starting_structure": "a calculated one from the Alexandria database"}, "values": {"bulk_modulus_GPa": 69.7, "shear_modulus_GPa": 41.5, "young_modulus_GPa": 104, "poisson_ratio": 0.25, "elastically_stable": true, "elastic_constants_GPa": {"C11": 107, "C12": 51.2, "C13": 51.0, "C33": 107, "C44": 53.4, "C66": 55.0}, "density_g_per_cm3": 5.16, "hydrostatic_bulk_modulus_GPa": 69.7, "bulk_modulus_bounds_GPa": [69.7, 69.7], "shear_modulus_bounds_GPa": [39.4, 43.6], "universal_anisotropy_index": 0.53, "bulk_over_shear_modulus": 1.68, "young_moduli_along_x_y_z_GPa": [74.1, 74.1, 74.2], "linear_compressibilities_along_x_y_z_per_TPa": [4.77, 4.77, 4.79], "longitudinal_sound_speed_km_per_s": 4.92, "transverse_sound_speed_km_per_s": 2.84, "mean_sound_speed_km_per_s": 3.15, "debye_temperature_K": 329, "minimum_lattice_thermal_conductivity_W_per_m_K": 0.72}, "ground_state": {"method": "r²SCAN", "program": "dft", "energy_above_hull_meV_per_atom": 15, "magnetic_order": "none"}, "notes_on_the_results": {"notes": ["The remaining notes are on the crystal's structure and ground state.", "In r²SCAN, a gap as narrow as this crystal's is often half the real one, or less."]}, "run_times": {"this_property": ["r²SCAN relaxation in a fixed cell for the elastic constants, 4 runs (8 atoms, 12×12×12 k-mesh): from 2.0 min (5 steps) to 4.7 min (6 steps) on 16 vCPUs (AMD EPYC), summing to 13 min."]}}